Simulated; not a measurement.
{"material": "amorphous In₅₁Sn₄₉ oxide", "family": "amorphous oxide semiconductors", "design": {"base": "In", "second": "Sn", "second_percent": 49, "third": null, "third_percent": 0, "fourth": null, "fourth_percent": 0}, "nominal_atomic_percent": {"In": 18.58, "O": 63.57, "Sn": 17.85}, "method": "One cell of this glass, which learned potentials quenched from the melt and DFT then relaxed. One cell's values scatter about the glass's. Springs kept the hot anions from pairing. So fast a quench leaves more disorder than a real glass has, and the composition may really crystallise or unmix. VASP then calculated the cells in r²SCAN+rVV10 at one k-point, without spin. A cell counts as relaxed if no force is over 0.15 eV/Å. A learned potential proposes how the ions follow a strain or a field, and directions in which it slides are pinned. That can leave one cell's modulus a fifth too high. The moduli are Voigt's averages, an upper bound. Neighbours are counted within 1.32 times the cation's usual distance to its three nearest anions, and their means are over the cations. The mean bond length averages each kind of bond's median. The formation energy is from the elements' crystals and molecules, whose runs had their own cutoff and k-meshes, with no correction. The electrons' responses are plain r²SCAN's. ε∞ is from our DFT code, by perturbation theory on a 3×3×3 mesh, with the cells as VASP had relaxed them. The ions' part of κ is VASP's, with Born charges from a finite field at one k-point. The spectrum is VASP's, of independent electrons on a 3×3×3 mesh, with the empty bands raised by HSE06's shift. Tauc's line is fitted where α is 30,000 to 200,000 per cm, and no gap is given where it ends well below the cells' lowest transitions. The index is at 633 nm, from our DFT code's ε∞, with that spectrum's dispersion.", "check_against_measurements": {"summary": "Against measurements on dense films and bulk glasses of oxides and oxynitrides, this method's mean error, and its root-mean-square error in a change, were: density 1% low and 5% (45 cases); Young's modulus 18% low and 21% (29 cases); index 1% high and 3% (34 cases); dielectric constant κ 3% low and 37% (76 cases); Tauc gap 13% low and 23% (31 cases, and 1 with no value). Over amorphous materials of all sorts, they were 1% high and 2% for 50 bond lengths, and 1% high and 13% for 53 coordination numbers. No formation energy or thermal conductivity was compared. Those cases had ε∞ from VASP's finite field at one k-point, so the index and κ with our DFT code's ε∞ haven't been compared with measurements.", "properties": {"density": {"bar": "met", "least_change_taken_as_resolved": "12%"}, "Young's modulus": {"bar": "missed, with an error in a change of 21% (23% among films), against a bar of 11% and 64% for predicting no change", "least_change_taken_as_resolved": "26%"}, "refractive index": {"bar": "missed, with an error in a change of 4.1% among films, against a bar of 3.5% and 19% for predicting no change", "least_change_taken_as_resolved": "7%"}, "dielectric constant κ": {"bar": "missed, with an error in a change of 37% (45% among films), against a bar of 15% and 90% for predicting no change", "least_change_taken_as_resolved": "57%"}, "mean bond length": {"bar": "missed, with an error in a change of 2.7% among films, against a bar of 2% and 22% for predicting no change", "least_change_taken_as_resolved": "4%"}, "mean coordination number": {"bar": "missed, with an error in a change of 13% (15% among films), against a bar of 10% and 69% for predicting no change", "least_change_taken_as_resolved": "17%"}}}, "atoms_in_the_cell": {"In": 18, "O": 61, "Sn": 17}, "density_g_per_cm3": 6.867, "youngs_modulus_gpa": 138.09, "mean_coordination": 5.771, "mean_bond_length_angstrom": 2.11, "formation_energy_ev_per_atom": -1.777, "static_dielectric_constant": 16.353, "refractive_index": 2.201, "bulk_modulus_gpa": 125.385, "shear_modulus_gpa": 52.448, "electronic_dielectric_constant": 4.511, "hse06_gap_between_levels_at_gamma_ev": 2.003, "failures": [], "structure_from_the_learned_potential": {"cubic_cell_side_angstrom": 10.711, "positions_angstrom": {"In": [[8.013, 1.346, 0.749], [9.855, 5.851, 4.902], [0.821, 2.747, 6.409], [6.1, 2.209, 6.837], [9.864, 7.59, 9.947], [0.952, 8.804, 6.553], [5.491, 0.264, 4.306], [7.738, 8.19, 5.014], [5.31, 6.234, 2.931], [3.738, 3.136, 4.38], [10.016, 9.34, 3.025], [5.58, 3.461, 10.288], [7.812, 5.37, 0.807], [1.693, 0.425, 4.182], [7.022, 8.945, 1.197], [2.532, 6.086, 4.656], [9.033, 3.859, 8.627], [4.653, 8.108, 6.089]], "O": [[1.502, 0.752, 6.257], [8.36, 5.878, 9.341], [7.852, 3.388, 10.407], [1.013, 9.053, 1.717], [9.791, 1.914, 7.576], [6.277, 8.39, 7.693], [2.526, 4.055, 6.027], [8.046, 4.543, 4.426], [8.211, 0.528, 9.561], [4.813, 0.111, 8.393], [8.699, 2.523, 2.337], [5.729, 9.659, 10.38], [1.608, 6.428, 0.126], [9.93, 9.989, 7.131], [1.499, 6.841, 2.994], [6.928, 7.039, 1.833], [0.32, 4.308, 9.245], [5.89, 10.294, 2.346], [7.631, 3.635, 7.144], [4.024, 7.135, 1.445], [3.301, 9.707, 0.774], [6.14, 6.675, 4.855], [10.163, 1.987, 4.845], [1.841, 2.469, 3.891], [0.797, 3.641, 1.207], [7.838, 8.377, 9.824], [6.046, 9.363, 5.303], [4.902, 3.114, 8.316], [8.651, 10.151, 1.553], [10.562, 9.605, 10.125], [2.188, 2.358, 8.268], [0.915, 6.704, 5.898], [3.717, 4.938, 3.397], [5.351, 3.941, 5.648], [4.276, 7.468, 9.264], [0.426, 7.489, 8.323], [8.704, 10.045, 4.575], [9.669, 6.378, 0.96], [3.573, 6.424, 6.426], [2.711, 1.507, 0.678], [0.934, 9.271, 4.485], [5.133, 2.081, 3.148], [0.263, 1.511, 10.253], [4.299, 1.365, 5.856], [3.806, 7.8, 4.051], [10.699, 4.658, 3.396], [5.848, 5.701, 7.597], [9.237, 7.502, 3.72], [3.037, 9.297, 6.93], [8.447, 6.641, 6.329], [5.864, 1.638, 0.476], [2.205, 10.417, 9.181], [0.394, 0.742, 2.37], [2.748, 5.228, 8.646], [6.393, 4.384, 2.071], [3.423, 10.514, 3.204], [7.285, 0.498, 7.113], [3.514, 4.025, 0.106], [5.721, 5.598, 10.367], [7.158, 1.702, 4.876], [10.411, 4.526, 6.694]], "Sn": [[10.099, 0.345, 8.829], [1.772, 3.048, 10.16], [6.808, 10.056, 8.7], [3.541, 6.041, 10.514], [7.019, 5.224, 6.017], [3.875, 9.359, 9.546], [8.901, 0.79, 5.881], [0.979, 5.679, 7.777], [0.659, 5.625, 1.679], [7.088, 3.109, 3.43], [6.584, 6.886, 9.003], [2.777, 8.423, 2.47], [1.283, 10.675, 0.527], [4.415, 0.706, 1.536], [0.009, 2.674, 2.922], [3.093, 0.666, 7.451], [4.091, 4.664, 7.25]]}}, "structure_relaxed_by_dft": {"cubic_cell_side_angstrom": 10.696, "positions_angstrom": {"In": [[8.022, 1.357, 0.736], [9.843, 5.846, 4.902], [0.812, 2.749, 6.408], [6.083, 2.201, 6.84], [9.866, 7.579, 9.947], [0.947, 8.79, 6.54], [5.468, 0.258, 4.3], [7.728, 8.187, 5.028], [5.316, 6.233, 2.922], [3.733, 3.132, 4.367], [10.003, 9.322, 3.02], [5.564, 3.457, 10.295], [7.81, 5.348, 0.806], [1.689, 0.423, 4.183], [7.025, 8.936, 1.201], [2.527, 6.074, 4.647], [9.024, 3.852, 8.609], [4.642, 8.099, 6.082]], "O": [[1.482, 0.746, 6.255], [8.363, 5.864, 9.327], [7.847, 3.373, 10.391], [1.006, 9.03, 1.704], [9.779, 1.916, 7.562], [6.281, 8.372, 7.673], [2.516, 4.05, 6.017], [8.038, 4.527, 4.423], [8.201, 0.521, 9.542], [4.808, 0.122, 8.385], [8.697, 2.534, 2.333], [5.725, 9.629, 10.363], [1.601, 6.429, 0.122], [9.897, 9.962, 7.118], [1.507, 6.832, 2.983], [6.927, 7.021, 1.815], [0.325, 4.303, 9.23], [5.875, 10.268, 2.344], [7.619, 3.62, 7.131], [4.018, 7.132, 1.441], [3.297, 9.695, 0.777], [6.136, 6.665, 4.849], [10.152, 1.99, 4.833], [1.845, 2.468, 3.873], [0.785, 3.638, 1.202], [7.842, 8.365, 9.81], [6.04, 9.356, 5.302], [4.892, 3.109, 8.318], [8.641, 10.16, 1.562], [10.549, 9.589, 10.107], [2.185, 2.356, 8.254], [0.915, 6.694, 5.888], [3.731, 4.936, 3.393], [5.341, 3.931, 5.64], [4.249, 7.466, 9.238], [0.436, 7.487, 8.314], [8.7, 10.032, 4.57], [9.656, 6.361, 0.969], [3.562, 6.417, 6.423], [2.71, 1.501, 0.66], [0.93, 9.25, 4.478], [5.127, 2.08, 3.129], [0.246, 1.515, 10.242], [4.279, 1.365, 5.845], [3.801, 7.8, 4.05], [10.692, 4.653, 3.403], [5.839, 5.691, 7.591], [9.217, 7.491, 3.725], [3.029, 9.291, 6.914], [8.434, 6.634, 6.341], [5.858, 1.617, 0.456], [2.195, 10.4, 9.165], [0.397, 0.742, 2.356], [2.748, 5.222, 8.645], [6.377, 4.366, 2.056], [3.416, 10.507, 3.202], [7.272, 0.494, 7.102], [3.502, 4.022, 0.124], [5.706, 5.595, 10.346], [7.146, 1.693, 4.87], [10.379, 4.525, 6.69]], "Sn": [[10.085, 0.341, 8.81], [1.766, 3.044, 10.147], [6.802, 10.035, 8.683], [3.539, 6.039, 10.499], [7.008, 5.214, 6.009], [3.87, 9.354, 9.543], [8.884, 0.799, 5.868], [0.982, 5.673, 7.764], [0.66, 5.619, 1.681], [7.081, 3.098, 3.422], [6.591, 6.872, 8.99], [2.775, 8.419, 2.469], [1.272, 10.662, 0.526], [4.41, 0.711, 1.533], [0.015, 2.672, 2.917], [3.081, 0.664, 7.443], [4.085, 4.657, 7.243]]}}, "run_times": ["melt and quench on the learned potential PET-MAD-S 1.6, 3 runs (96 to 99 atoms): 2,203 to 3,297 s each on 16 vCPUs (AMD EPYC, Intel Xeon).", "melt and quench on the learned potential PET-MAD-S 1.6, 2 runs (96 atoms): 10,281 to 11,883 s each on 4 vCPUs (AMD EPYC).", "r²SCAN response to a field in our DFT code, 4 runs (96 to 99 atoms): 30 to 33 s each on one H100."]}